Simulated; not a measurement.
{"formula": "CuTaO3", "space_group": "Pnma", "property": "elastic stiffness", "method": {"name": "r²SCAN, from the stresses under strains of about 1% with the atoms relaxed, at 0 K", "program": "dft", "known_error": "In our tests of r²SCAN on semiconductors and insulators without moments, the bulk modulus was typically 6% from the measured one (167 crystals), and the shear modulus 4%, mostly too high (57)."}, "notes": ["The constants are the independent ones, in Voigt's notation, with x along a and y in the plane of a and b.", "The first three moduli are a polycrystal's, as Hill's means of Reuss's and Voigt's bounds, and they give the sound speeds and the Debye temperature. The hydrostatic bulk modulus is a single crystal's, in the limit of zero pressure. The minimum conductivity is Cahill's estimate of what vibrations alone would carry in the same solid fully disordered, at high temperature, and isn't the crystal's.", "An elastically stable crystal can still have unstable vibrations.", "The values leave out spin–orbit coupling.", "The remaining notes are on the crystal's structure and ground state.", "r²SCAN binds monovalent Cu in oxides too weakly against divalent Cu and the metal, by about 0.1 eV for each Cu atom in our test against measurement. So it makes Cu₂O unstable against CuO and Cu, though the real one is stable.", "r²SCAN puts Cu's and Ag's filled d levels too high, so such a compound's gap is typically 0.8 to 1.5 eV too narrow, and can close.", "With spin–orbit coupling a gap in r²SCAN is usually too narrow, so it needn't be nearer the real one than the gap without."], "caution": "The crystal's structure or ground state is in some doubt; see the notes after the results.", "structure": {"cell": {"a": 5.602, "b": 7.701, "c": 5.2}, "sites": [["Cu", "4c", 0.07, 0.25, 0.4795], ["Ta", "4a", 0, 0, 0], ["O", "4c", 0.0209, 0.25, 0.1073], ["O", "8d", 0.2028, 0.0545, 0.6965]], "relaxed_in": "r²SCAN", "starting_structure": "a calculated one from the Open Quantum Materials Database"}, "values": {"bulk_modulus_GPa": 197, "shear_modulus_GPa": 72.8, "young_modulus_GPa": 194, "poisson_ratio": 0.34, "elastically_stable": true, "elastic_constants_GPa": {"C11": 249, "C12": 96.9, "C13": 187, "C22": 386, "C23": 127, "C33": 354, "C44": 36.4, "C55": 136, "C66": 50.8}, "density_g_per_cm3": 8.66, "hydrostatic_bulk_modulus_GPa": 192, "bulk_modulus_bounds_GPa": [192, 201], "shear_modulus_bounds_GPa": [62.3, 83.3], "universal_anisotropy_index": 1.7, "bulk_over_shear_modulus": 2.7, "young_moduli_along_x_y_z_GPa": [148, 335, 206], "linear_compressibilities_along_x_y_z_per_TPa": [2.81, 1.64, 0.76], "longitudinal_sound_speed_km_per_s": 5.82, "transverse_sound_speed_km_per_s": 2.9, "mean_sound_speed_km_per_s": 3.25, "debye_temperature_K": 433, "minimum_lattice_thermal_conductivity_W_per_m_K": 1.3}, "ground_state": {"method": "r²SCAN", "program": "dft", "energy_above_hull_meV_per_atom": 102, "magnetic_order": "none"}, "notes_on_the_results": {"notes": ["The remaining notes are on the crystal's structure and ground state.", "Another structure of this formula, one from the Materials Project in space group C2/m, lies 60 meV per atom below the crystal."]}, "run_times": {"this_property": ["r²SCAN relaxation in a fixed cell for the elastic constants, 7 runs (20 atoms, 240 k-points): from 13 s (1 step) to 37 s (4 steps) on 16 vCPUs (AMD EPYC), summing to 3.6 min.", "r²SCAN single point for the elastic constants (20 atoms, 240 k-points): 12 s on 16 vCPUs (AMD EPYC).", "Together these used 61 vCPU-minutes."]}}